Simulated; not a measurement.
{"formula": "CsRb2LaBr6", "space_group": "P2_1/c", "property": "band gap", "method": {"name": "HSE06, without phonons or spin–orbit coupling, but for the values that name the coupling", "program": "dft"}, "notes": ["The change that spin–orbit coupling makes to the gap is from HSE06 made self-consistent with it.", "Coordinates of k are in the reciprocal axes of the conventional cell."], "structure": {"cell": {"a": 8.086, "b": 8.982, "c": 13.276, "beta": 121.57}, "sites": [["Cs", "2a", 0, 0, 0], ["Rb", "4e", 0.1995, 0.086, 0.7369], ["La", "2d", 0.5, 0, 0.5], ["Br", "4e", 0.1497, 0.1634, 0.447], ["Br", "4e", 0.2565, 0.7301, 0.4034], ["Br", "4e", 0.4326, 0.0862, 0.2682]], "relaxed_in": "r²SCAN+rVV10", "starting_structure": "a calculated one from the Alexandria database"}, "values": {"band_gap_eV": 5.71, "gap_type": "indirect", "valence_top_at": "zone-boundary point k = (0, 0.5, 0.5)", "conduction_bottom_at": "Γ", "least_direct_gap_eV": 5.77, "least_direct_gap_at": "Γ", "band_gap_with_spin_orbit_eV": 5.63, "gap_type_with_spin_orbit": "direct", "valence_top_with_spin_orbit_at": "Γ", "least_direct_gap_with_spin_orbit_eV": 5.63}, "ground_state": {"method": "r²SCAN+rVV10", "program": "dft", "energy_above_hull_meV_per_atom": 59, "band_gap_eV": 4.57, "magnetic_order": "none"}, "notes_on_the_results": {"on_the_method": {"known_error": "In our tests on ten ionic halides to which it gave 4 to 6 eV, HSE06 was 1.1 to 2.6 eV narrower than the measured band gap."}}, "run_times": {"this_property": ["HSE06 single point with band energies, 2 runs (20 atoms): 23 s (8 k-points, bands at 6 k-points) and 25 s (6 k-points, bands at 8 k-points) on 32 vCPUs (Intel Xeon).", "r²SCAN+SOC single point with band energies (20 atoms, 12 k-points, with a search for the band edges over many further k-points): 25 s on 16 vCPUs (Intel Xeon).", "HSE06+SOC single point with band energies (20 atoms, 6 k-points, bands at 1 k-point): 85 s on 32 vCPUs (Intel Xeon).", "r²SCAN single point (20 atoms, 12 k-points): 17 s on 4 vCPUs (Intel Xeon).", "r²SCAN single point (20 atoms, 54 k-points): 12 s on 16 vCPUs (Intel Xeon).", "r²SCAN single point with band energies, 3 runs (20 atoms, 12 k-points): from 11 s (bands at 10 k-points) to 31 s (bands at 60 k-points) on 16 vCPUs (Intel Xeon), summing to 62 s.", "Together these used 98 vCPU-minutes."]}}